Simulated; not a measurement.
{"series": "Ions by the loss of CO from MI(CO)2, in the gas", "what_changes": "the central atom, M", "about": "These values are gathered from the members' own records, and the series may have further members that aren't given here. A pair of members is compared in the methods that have both. The methods disagree on it if two put it in opposite orders, each by more than any stated margin, and it's otherwise too close to tell if one is within that margin. Signs are counted likewise. A percentage is null where the mean size is within the margin. Agreement between methods doesn't show that they're right.", "quantities": [{"quantity": "the threshold at 0 K of dissociative ionisation, in eV", "methods_and_checks": ["A threshold is the least energy that an electron has to bring for the parts at rest, with no barrier or resonance calculated, and a negative one means that the step gives out energy. Single points in PySCF, in a triple-zeta basis with diffuse functions (quadruple zeta for CCSD(T)), on ωB97X-D3(BJ) structures, with a shared spin–orbit shift and, unless the value is vertical, zero-point energy. A member may never have been made. Each ion has the lowest form that any start reached. Other isomers weren't searched for, and may lie lower. The check that follows covers only the members that are marked as within it. On 16 measured thresholds of dissociative ionisation (of halomethanes, three hydrides and three carbonyls), ωB97M-V is off by a mean of 0.25 eV (2.1%), which passes the limit of 3% that was set beforehand, as do its trends."], "members": [{"member": "e⁻ + MnI(CO)2 → MnI(CO)⁺ + CO + 2 e⁻", "note": "In the reference determinant of B2GP-PLYP-D3(BJ), MnI(CO)2 is a mixture of spins (⟨S²⟩ is 6.57, against 6.00 for a pure quintet), which makes B2GP-PLYP-D3(BJ) less sure.", "ωB97M-V": 7.7, "PBE0-D3(BJ)": 7.93, "r²SCAN-D4": 8.24, "B2GP-PLYP-D3(BJ)": 7.46, "CCSD(T)": 7.54}, {"member": "e⁻ + FeI(CO)2 → FeI(CO)⁺ + CO + 2 e⁻", "ωB97M-V": 8.77, "PBE0-D3(BJ)": 9.0, "r²SCAN-D4": 9.51, "B2GP-PLYP-D3(BJ)": 8.93, "CCSD(T)": 8.8}, {"member": "e⁻ + RuI(CO)2 → RuI(CO)⁺ + CO + 2 e⁻", "ωB97M-V": 10.06, "PBE0-D3(BJ)": 10.36, "r²SCAN-D4": 10.54, "B2GP-PLYP-D3(BJ)": 10.45, "CCSD(T)": 10.19}, {"member": "e⁻ + CoI(CO)2 → CoI(CO)⁺ + CO + 2 e⁻", "note": "The methods disagree on the spin of CoI(CO)⁺: the doublet is lower in B2GP-PLYP-D3(BJ), by up to 0.09 eV. The relaxed CoI(CO)⁺ is taken as the quartet in every method. CCSD(T) is unsure, since its triples move it by 0.64 eV for this value.", "ωB97M-V": 9.32, "PBE0-D3(BJ)": 9.49, "r²SCAN-D4": 9.94, "B2GP-PLYP-D3(BJ)": 10.02, "CCSD(T)": 9.58}, {"member": "e⁻ + IrI(CO)2 → IrI(CO)⁺ + CO + 2 e⁻", "ωB97M-V": 10.96, "PBE0-D3(BJ)": 11.3, "r²SCAN-D4": 11.43, "B2GP-PLYP-D3(BJ)": 11.36, "CCSD(T)": 11.1}], "agreement": {"margin": 0.05, "all methods": {"on_each_member's_sign": {"agree": 5, "disagree": 0}, "on_each_pair's_order": {"agree": 10, "disagree": 0}}, "PBE0-D3(BJ) against ωB97M-V": {"on_each_member's_sign": {"agree": 5, "disagree": 0}, "on_each_pair's_order": {"agree": 10, "disagree": 0}, "mean_difference": 0.254, "mean_absolute_difference_as_percent_of_the_mean_size": 2.7, "mean_absolute_difference_in_changes_between_members_as_percent_of_their_mean_size": 5.2}, "r²SCAN-D4 against ωB97M-V": {"on_each_member's_sign": {"agree": 5, "disagree": 0}, "on_each_pair's_order": {"agree": 10, "disagree": 0}, "mean_difference": 0.57, "mean_absolute_difference_as_percent_of_the_mean_size": 6.1, "mean_absolute_difference_in_changes_between_members_as_percent_of_their_mean_size": 8.7}, "B2GP-PLYP-D3(BJ) against ωB97M-V": {"on_each_member's_sign": {"agree": 5, "disagree": 0}, "on_each_pair's_order": {"agree": 10, "disagree": 0}, "mean_difference": 0.282, "mean_absolute_difference_as_percent_of_the_mean_size": 4.0, "mean_absolute_difference_in_changes_between_members_as_percent_of_their_mean_size": 27.1}, "CCSD(T) against ωB97M-V": {"on_each_member's_sign": {"agree": 5, "disagree": 0}, "on_each_pair's_order": {"agree": 10, "disagree": 0}, "mean_difference": 0.08, "mean_absolute_difference_as_percent_of_the_mean_size": 1.5, "mean_absolute_difference_in_changes_between_members_as_percent_of_their_mean_size": 12.2}}}, {"quantity": "the threshold at 0 K of dissociative attachment, with the electron on what remains, in eV", "methods_and_checks": ["A threshold is the least energy that an electron has to bring for the parts at rest, with no barrier or resonance calculated, and a negative one means that the step gives out energy. Single points in PySCF, in a triple-zeta basis with diffuse functions (quadruple zeta for CCSD(T)), on ωB97X-D3(BJ) structures, with a shared spin–orbit shift and, unless the value is vertical, zero-point energy. A member may never have been made. Each ion has the lowest form that any start reached. Other isomers weren't searched for, and may lie lower. Thresholds of attachment aren't checked against measurements."], "members": [{"member": "e⁻ + MnI(CO)2 → MnI(CO)⁻ + CO", "note": "In the reference determinant of B2GP-PLYP-D3(BJ), MnI(CO)2 is a mixture of spins (⟨S²⟩ is 6.57, against 6.00 for a pure quintet), which makes B2GP-PLYP-D3(BJ) less sure. In ωB97M-V, MnI(CO)⁻ is a mixture of spins (⟨S²⟩ is 4.53, against 3.75 for a pure quartet), and no energy is corrected for that.", "ωB97M-V": -0.59, "PBE0-D3(BJ)": -0.6, "r²SCAN-D4": -0.72, "B2GP-PLYP-D3(BJ)": -0.44, "CCSD(T)": -0.71}, {"member": "e⁻ + FeI(CO)2 → FeI(CO)⁻ + CO", "note": "In ωB97M-V, FeI(CO)⁻ is a mixture of spins (⟨S²⟩ is 2.41, against 2.00 for a pure triplet), and no energy is corrected for that.", "ωB97M-V": -0.72, "PBE0-D3(BJ)": -0.56, "r²SCAN-D4": -0.44, "B2GP-PLYP-D3(BJ)": -0.48, "CCSD(T)": -0.98}, {"member": "e⁻ + RuI(CO)2 → RuI(CO)⁻ + CO", "ωB97M-V": -0.63, "PBE0-D3(BJ)": -0.33, "r²SCAN-D4": -0.18, "B2GP-PLYP-D3(BJ)": -0.47, "CCSD(T)": -0.58}, {"member": "e⁻ + CoI(CO)2 → CoI(CO)⁻ + CO", "note": "In ωB97M-V, CoI(CO)⁻ is a mixture of spins (⟨S²⟩ is 0.92, against 0.75 for a pure doublet), and no energy is corrected for that.", "ωB97M-V": -0.85, "PBE0-D3(BJ)": -0.7, "r²SCAN-D4": -0.75, "B2GP-PLYP-D3(BJ)": -0.42, "CCSD(T)": -1.06}, {"member": "e⁻ + IrI(CO)2 → IrI(CO)⁻ + CO", "ωB97M-V": -1.03, "PBE0-D3(BJ)": -0.57, "r²SCAN-D4": -0.42, "B2GP-PLYP-D3(BJ)": -0.71, "CCSD(T)": -0.89}], "agreement": {"margin": 0.05, "all methods": {"on_each_member's_sign": {"agree": 5, "disagree": 0}, "on_each_pair's_order": {"agree": 1, "disagree": 5, "too_close_to_tell": 4}}, "PBE0-D3(BJ) against ωB97M-V": {"on_each_member's_sign": {"agree": 5, "disagree": 0}, "on_each_pair's_order": {"agree": 5, "disagree": 1, "too_close_to_tell": 4}, "mean_difference": 0.212, "mean_absolute_difference_as_percent_of_the_mean_size": 28.3, "mean_absolute_difference_in_changes_between_members_as_percent_of_their_mean_size": 99.1}, "r²SCAN-D4 against ωB97M-V": {"on_each_member's_sign": {"agree": 5, "disagree": 0}, "on_each_pair's_order": {"agree": 4, "disagree": 3, "too_close_to_tell": 3}, "mean_difference": 0.262, "mean_absolute_difference_as_percent_of_the_mean_size": 41.1, "mean_absolute_difference_in_changes_between_members_as_percent_of_their_mean_size": 166.4}, "B2GP-PLYP-D3(BJ) against ωB97M-V": {"on_each_member's_sign": {"agree": 5, "disagree": 0}, "on_each_pair's_order": {"agree": 4, "disagree": 1, "too_close_to_tell": 5}, "mean_difference": 0.26, "mean_absolute_difference_as_percent_of_the_mean_size": 34.0, "mean_absolute_difference_in_changes_between_members_as_percent_of_their_mean_size": 65.5}, "CCSD(T) against ωB97M-V": {"on_each_member's_sign": {"agree": 5, "disagree": 0}, "on_each_pair's_order": {"agree": 7, "disagree": 2, "too_close_to_tell": 1}, "mean_difference": -0.08, "mean_absolute_difference_as_percent_of_the_mean_size": 20.4, "mean_absolute_difference_in_changes_between_members_as_percent_of_their_mean_size": 96.4}}}]}